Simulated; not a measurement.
{"formula": "EuMg2Al2N4", "space_group": "Cm", "property": "magnetic ground state among collinear orders", "method": {"name": "r²SCAN", "program": "dft", "known_error": "On compounds whose moments are Eu's in our tests, it told rightly whether a magnet has a net moment or is an antiferromagnet in 40 of 65, gave a net moment to 25 of the 51 antiferromagnets, and gave moments to all 6 that have no magnetic order. Its competing phases and elements may have used any of our builds. Put on one zero, their energies agreed within 0.13 meV per atom in nine of ten, but about one magnetic run in fifty ended in another state."}, "notes": ["The moments are spins alone, and a site's is that within a sphere whose radius is about 0.4 of its atom's shortest bond.", "A label such as N1 counts that element's sites, in the structure's order.", "r²SCAN can make the volume of a compound of divalent Eu 5% too small.", "r²SCAN puts europium's filled 4f states too high, so the real gap may be much wider than r²SCAN's."], "caution": "Some of these results are doubtful; see the notes after them.", "values": {"magnetic_order": "ferromagnetic", "kind_of_order_is_decided_in_this_method": true, "net_moment_μB_per_formula_unit": 7.0, "magnetisation_T": 0.74, "site_moments_μB": {"Eu": 6.76, "N1": -0.03}, "list_of_orders": [{"order": "parallel spins", "energy_meV_per_magnetic_atom": 0}, {"order": "spins opposed in none of the Eu–Eu pairs at 3.30 Å, all at 5.99 Å and none at 6.03 Å", "energy_meV_per_magnetic_atom": 3.0}, {"order": "spins opposed in none of the Eu–Eu pairs at 3.30 Å, none at 5.99 Å and all at 6.03 Å", "energy_meV_per_magnetic_atom": 3.1}, {"order": "spins opposed in none of the Eu–Eu pairs at 3.30 Å, all at 5.99 Å and all at 6.03 Å", "energy_meV_per_magnetic_atom": 5.5}, {"order": "spins opposed in all of the Eu–Eu pairs at 3.30 Å, half at 5.99 Å and half at 6.03 Å", "energy_meV_per_magnetic_atom": 31}]}, "structure": {"cell": {"a": 11.52, "b": 3.295, "c": 8.158, "beta": 134.64}, "sites": [["Eu", "2a", 0, 0, 0], ["Mg", "2a", 0.1837, 0, 0.5539], ["Mg", "2a", 0.6496, 0, 0.8336], ["Al", "2a", 0.384, 0, 0.1923], ["Al", "2a", 0.8211, 0, 0.4621], ["N", "2a", 0.2724, 0, 0.8762], ["N", "2a", 0.4069, 0, 0.6359], ["N", "2a", 0.6046, 0, 0.348], ["N", "2a", 0.8103, 0, 0.2201]], "relaxed_in": "r²SCAN", "starting_structure": "a calculated one, made by putting other elements into a structure from the Materials Project or the Crystallography Open Database and relaxing it with the learned potential PET-OMat"}, "ground_state": {"method": "r²SCAN", "program": "dft", "energy_above_hull_meV_per_atom": 10}, "notes_on_the_results": {"notes": ["By their coarse meshes of k-points, the list's energies can be several meV off.", "This is the lowest state found from eight collinear starts. The list's distances and energies, per Eu, are from rougher runs with fewer k-points, on the structure relaxed from parallel spins. With the full k-points, and relaxed only where that promised a gain, the best other state lies 3.0 meV per Eu higher. The list leaves out further states, from +19.3 up."]}}